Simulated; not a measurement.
{"series": "The ions of RuCl2(CO)ₙ, in the gas", "what_changes": "the number of CO ligands, n", "about": "These values are gathered from the members' own records, and the series may have further members that aren't given here. A pair of members is compared in the methods that have both. The methods disagree on it if two put it in opposite orders, each by more than any stated margin, and it's otherwise too close to tell if one is within that margin. Signs are counted likewise. A percentage is null where the mean size is within the margin. Agreement between methods doesn't show that they're right.", "quantities": [{"quantity": "the vertical ionisation energy, in eV", "methods_and_checks": ["Single points in PySCF, in a triple-zeta basis with diffuse functions (quadruple zeta for CCSD(T)), on ωB97X-D3(BJ) structures, with a shared spin–orbit shift and, unless the value is vertical, zero-point energy. A member may never have been made. The check that follows covers only the members that are marked as within it. On 24 measured vertical ionisation energies of transition metals' compounds (d⁰ and d¹⁰ halides and oxides, metallocenes and two carbonyls), ωB97M-V is off by a mean of 0.22 eV (2.3%), which passes the limit of 5% that was set beforehand, as do its trends."], "members": [{"member": "RuCl2", "ωB97M-V": 10.28, "PBE0-D3(BJ)": 9.93, "r²SCAN-D4": 9.69, "B2GP-PLYP-D3(BJ)": 9.98, "CCSD(T)": 9.99}, {"member": "RuCl2(CO)", "ωB97M-V": 9.62, "PBE0-D3(BJ)": 9.41, "r²SCAN-D4": 9.2, "B2GP-PLYP-D3(BJ)": 9.43, "CCSD(T)": 9.5}, {"member": "RuCl2(CO)2", "ωB97M-V": 9.68, "PBE0-D3(BJ)": 9.51, "r²SCAN-D4": 9.36, "B2GP-PLYP-D3(BJ)": 9.53, "CCSD(T)": 9.63}, {"member": "RuCl2(CO)3", "ωB97M-V": 9.77, "PBE0-D3(BJ)": 9.6, "r²SCAN-D4": 9.47, "B2GP-PLYP-D3(BJ)": 9.66}, {"member": "RuCl2(CO)4", "ωB97M-V": 9.64, "PBE0-D3(BJ)": 9.43, "r²SCAN-D4": 9.3, "B2GP-PLYP-D3(BJ)": 9.48}], "agreement": {"margin": 0.05, "all methods": {"on_each_member's_sign": {"agree": 5, "disagree": 0}, "on_each_pair's_order": {"agree": 8, "disagree": 0, "too_close_to_tell": 2}}, "PBE0-D3(BJ) against ωB97M-V": {"on_each_member's_sign": {"agree": 5, "disagree": 0}, "on_each_pair's_order": {"agree": 8, "disagree": 0, "too_close_to_tell": 2}, "mean_difference": -0.222, "mean_absolute_difference_as_percent_of_the_mean_size": 2.3, "mean_absolute_difference_in_changes_between_members_as_percent_of_their_mean_size": 27.6}, "r²SCAN-D4 against ωB97M-V": {"on_each_member's_sign": {"agree": 5, "disagree": 0}, "on_each_pair's_order": {"agree": 8, "disagree": 0, "too_close_to_tell": 2}, "mean_difference": -0.394, "mean_absolute_difference_as_percent_of_the_mean_size": 4.0, "mean_absolute_difference_in_changes_between_members_as_percent_of_their_mean_size": 46.9}, "B2GP-PLYP-D3(BJ) against ωB97M-V": {"on_each_member's_sign": {"agree": 5, "disagree": 0}, "on_each_pair's_order": {"agree": 8, "disagree": 0, "too_close_to_tell": 2}, "mean_difference": -0.182, "mean_absolute_difference_as_percent_of_the_mean_size": 1.9, "mean_absolute_difference_in_changes_between_members_as_percent_of_their_mean_size": 29.0}, "CCSD(T) against ωB97M-V": {"on_each_member's_sign": {"agree": 3, "disagree": 0}, "on_each_pair's_order": {"agree": 3, "disagree": 0}, "mean_difference": -0.153, "mean_absolute_difference_as_percent_of_the_mean_size": 1.6, "mean_absolute_difference_in_changes_between_members_as_percent_of_their_mean_size": 36.4}}}, {"quantity": "the adiabatic ionisation energy, in eV", "methods_and_checks": ["Single points in PySCF, in a triple-zeta basis with diffuse functions (quadruple zeta for CCSD(T)), on ωB97X-D3(BJ) structures, with a shared spin–orbit shift and, unless the value is vertical, zero-point energy. A member may never have been made. Each ion has the lowest form that any start reached. Other isomers weren't searched for, and may lie lower. The check that follows covers only the members that are marked as within it. On 23 measured adiabatic ionisation energies of transition metals' compounds (small oxides, carbonyls, Cp compounds and three monofluorides), ωB97M-V is off by a mean of 0.22 eV (2.9%), which passes the limit of 5% that was set beforehand, as do its trends."], "members": [{"member": "RuCl2", "ωB97M-V": 9.78, "PBE0-D3(BJ)": 9.65, "r²SCAN-D4": 9.43, "B2GP-PLYP-D3(BJ)": 9.64, "CCSD(T)": 9.78}, {"member": "RuCl2(CO)", "note": "The doublet of RuCl2(CO)⁺ lies too close to its quartet to be sure of its spin.", "ωB97M-V": 9.28, "PBE0-D3(BJ)": 9.17, "r²SCAN-D4": 9.07, "B2GP-PLYP-D3(BJ)": 9.19, "CCSD(T)": 9.24}, {"member": "RuCl2(CO)2", "note": "The methods disagree on the spin of RuCl2(CO)2⁺: the quartet is lower in ωB97M-V, by up to 0.07 eV. The relaxed RuCl2(CO)2⁺ is taken as the doublet in every method.", "ωB97M-V": 9.38, "PBE0-D3(BJ)": 9.33, "r²SCAN-D4": 9.31, "B2GP-PLYP-D3(BJ)": 9.41, "CCSD(T)": 9.44}, {"member": "RuCl2(CO)3", "ωB97M-V": 9.28, "PBE0-D3(BJ)": 9.31, "r²SCAN-D4": 9.34, "B2GP-PLYP-D3(BJ)": 9.44}, {"member": "RuCl2(CO)4", "ωB97M-V": 9.16, "PBE0-D3(BJ)": 9.09, "r²SCAN-D4": 9.12, "B2GP-PLYP-D3(BJ)": 9.25}], "agreement": {"margin": 0.05, "all methods": {"on_each_member's_sign": {"agree": 5, "disagree": 0}, "on_each_pair's_order": {"agree": 7, "disagree": 1, "too_close_to_tell": 2}}, "PBE0-D3(BJ) against ωB97M-V": {"on_each_member's_sign": {"agree": 5, "disagree": 0}, "on_each_pair's_order": {"agree": 8, "disagree": 0, "too_close_to_tell": 2}, "mean_difference": -0.066, "mean_absolute_difference_as_percent_of_the_mean_size": 0.8, "mean_absolute_difference_in_changes_between_members_as_percent_of_their_mean_size": 28.4}, "r²SCAN-D4 against ωB97M-V": {"on_each_member's_sign": {"agree": 5, "disagree": 0}, "on_each_pair's_order": {"agree": 7, "disagree": 0, "too_close_to_tell": 3}, "mean_difference": -0.122, "mean_absolute_difference_as_percent_of_the_mean_size": 1.6, "mean_absolute_difference_in_changes_between_members_as_percent_of_their_mean_size": 73.9}, "B2GP-PLYP-D3(BJ) against ωB97M-V": {"on_each_member's_sign": {"agree": 5, "disagree": 0}, "on_each_pair's_order": {"agree": 7, "disagree": 1, "too_close_to_tell": 2}, "mean_difference": 0.01, "mean_absolute_difference_as_percent_of_the_mean_size": 1.1, "mean_absolute_difference_in_changes_between_members_as_percent_of_their_mean_size": 58.2}, "CCSD(T) against ωB97M-V": {"on_each_member's_sign": {"agree": 3, "disagree": 0}, "on_each_pair's_order": {"agree": 3, "disagree": 0}, "mean_difference": 0.00667, "mean_absolute_difference_as_percent_of_the_mean_size": 0.4, "mean_absolute_difference_in_changes_between_members_as_percent_of_their_mean_size": 20.0}}}, {"quantity": "the adiabatic electron affinity, in eV", "methods_and_checks": ["Single points in PySCF, in a triple-zeta basis with diffuse functions (quadruple zeta for CCSD(T)), on ωB97X-D3(BJ) structures, with a shared spin–orbit shift and, unless the value is vertical, zero-point energy. A member may never have been made. Each ion has the lowest form that any start reached. Other isomers weren't searched for, and may lie lower. The check that follows covers only the members that are marked as within it. On 36 measured adiabatic electron affinities of transition metals' compounds (mostly oxides and carbonyls, with only two halides), ωB97M-V is off by a mean of 0.20 eV (9.8%), which passes the limit of 12% that was set beforehand, as do its trends."], "members": [{"member": "RuCl2", "ωB97M-V": 2.74, "PBE0-D3(BJ)": 2.48, "r²SCAN-D4": 2.47, "B2GP-PLYP-D3(BJ)": 2.67, "CCSD(T)": 2.65}, {"member": "RuCl2(CO)", "ωB97M-V": 3.15, "PBE0-D3(BJ)": 3.07, "r²SCAN-D4": 3.12, "B2GP-PLYP-D3(BJ)": 3.38, "CCSD(T)": 3.3}, {"member": "RuCl2(CO)2", "ωB97M-V": 3.25, "PBE0-D3(BJ)": 3.2, "r²SCAN-D4": 3.16, "B2GP-PLYP-D3(BJ)": 3.32, "CCSD(T)": 3.29}, {"member": "RuCl2(CO)3", "ωB97M-V": 2.76, "PBE0-D3(BJ)": 2.81, "r²SCAN-D4": 2.88, "B2GP-PLYP-D3(BJ)": 2.9}, {"member": "RuCl2(CO)4", "note": "RuCl2(CO)4⁻ has 1 stretched or broken Ru–C bond (3.52 Å). Without the long bond, its pieces are C3Cl2O3Ru (Hirshfeld charge -0.93) and CO (Hirshfeld charge -0.07). So this value isn't comparable with an intact ion's. The methods disagree on the form of RuCl2(CO)4⁻: another is lower in r²SCAN-D4, by up to 0.19 eV.", "ωB97M-V": 1.68, "PBE0-D3(BJ)": 1.74, "r²SCAN-D4": 1.83, "B2GP-PLYP-D3(BJ)": 1.81}], "agreement": {"margin": 0.05, "all methods": {"on_each_member's_sign": {"agree": 5, "disagree": 0}, "on_each_pair's_order": {"agree": 8, "disagree": 1, "too_close_to_tell": 1}}, "PBE0-D3(BJ) against ωB97M-V": {"on_each_member's_sign": {"agree": 5, "disagree": 0}, "on_each_pair's_order": {"agree": 9, "disagree": 0, "too_close_to_tell": 1}, "mean_difference": -0.056, "mean_absolute_difference_as_percent_of_the_mean_size": 3.7, "mean_absolute_difference_in_changes_between_members_as_percent_of_their_mean_size": 21.7}, "r²SCAN-D4 against ωB97M-V": {"on_each_member's_sign": {"agree": 5, "disagree": 0}, "on_each_pair's_order": {"agree": 8, "disagree": 0, "too_close_to_tell": 2}, "mean_difference": -0.024, "mean_absolute_difference_as_percent_of_the_mean_size": 4.9, "mean_absolute_difference_in_changes_between_members_as_percent_of_their_mean_size": 29.6}, "B2GP-PLYP-D3(BJ) against ωB97M-V": {"on_each_member's_sign": {"agree": 5, "disagree": 0}, "on_each_pair's_order": {"agree": 8, "disagree": 1, "too_close_to_tell": 1}, "mean_difference": 0.1, "mean_absolute_difference_as_percent_of_the_mean_size": 4.7, "mean_absolute_difference_in_changes_between_members_as_percent_of_their_mean_size": 18.9}, "CCSD(T) against ωB97M-V": {"on_each_member's_sign": {"agree": 3, "disagree": 0}, "on_each_pair's_order": {"agree": 2, "disagree": 0, "too_close_to_tell": 1}, "mean_difference": 0.0333, "mean_absolute_difference_as_percent_of_the_mean_size": 3.1, "mean_absolute_difference_in_changes_between_members_as_percent_of_their_mean_size": 47.1}}}, {"quantity": "the peak of the total cross section for ionisation by electrons, in Å²", "methods_and_checks": ["The binary-encounter-Bethe (BEB) model, on PySCF's Hartree–Fock orbitals with its threshold moved to DFT's ionisation energy, or on G₀W₀'s levels from ωB97X-D3(BJ). Both have core potentials beyond Ne. On 1 measured peak cross section of a transition metal's compound, BEB on Hartree–Fock's levels is off by 0.30 Å² (2.0%), but that is too few to judge."], "members": [{"member": "RuCl2", "BEB on Hartree–Fock's levels": 10.7, "BEB on G₀W₀'s levels": 12.4}, {"member": "RuCl2(CO)", "BEB on Hartree–Fock's levels": 12.9, "BEB on G₀W₀'s levels": 15.2}, {"member": "RuCl2(CO)2", "BEB on Hartree–Fock's levels": 15.5, "BEB on G₀W₀'s levels": 17.9}, {"member": "RuCl2(CO)3", "BEB on Hartree–Fock's levels": 17.8, "BEB on G₀W₀'s levels": 21.0}, {"member": "RuCl2(CO)4", "BEB on Hartree–Fock's levels": 20.3, "BEB on G₀W₀'s levels": 24.1}], "agreement": {"BEB on G₀W₀'s levels against BEB on Hartree–Fock's levels": {"on_each_member's_sign": {"agree": 5, "disagree": 0}, "on_each_pair's_order": {"agree": 10, "disagree": 0}, "mean_difference": 2.68, "mean_absolute_difference_as_percent_of_the_mean_size": 17.4, "mean_absolute_difference_in_changes_between_members_as_percent_of_their_mean_size": 21.2}}}, {"quantity": "the mean static electronic polarisability, in Å³", "methods_and_checks": ["ωB97M-V without its VV10 term, in PySCF, with all electrons in x2c-TZVPPall and diffuse functions. The polarisability is the electronic part alone, from the dipole in small static fields. The check that follows covers only the members that are marked as within it. On 16 measured polarisabilities (of hydrides, halides, three metallocenes and OsO4), ωB97M-V is off by a mean of 0.31 Å³ (3.6%), which passes the limit of 6% that was set beforehand, as do its trends."], "members": [{"member": "RuCl2", "ωB97M-V": 9.79}, {"member": "RuCl2(CO)", "ωB97M-V": 12.1}, {"member": "RuCl2(CO)2", "ωB97M-V": 14.2}, {"member": "RuCl2(CO)3", "ωB97M-V": 16.4}, {"member": "RuCl2(CO)4", "ωB97M-V": 18.1}]}]}